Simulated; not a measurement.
{"formula": "Ba5In2Sb6", "space_group": "Pbam", "property": "effective masses", "method": {"name": "r²SCAN+rVV10 without spin–orbit coupling or phonons, as the bare bands' conductivity masses, averaged over each edge's carriers at 300 K", "program": "The DFT code and BoltzTraP2 26.3.1"}, "notes": ["A carrier's mass is the harmonic mean over directions.", "The distance to the next band is the least at one k-point, among the states within 0.1 eV of the edge.", "Spin–orbit coupling on its heavy atoms can change the masses markedly.", "Coordinates of k are in the reciprocal axes of the conventional cell."], "caution": "Some of these results are doubtful; see the notes after them.", "structure": {"cell": {"a": 13.413, "b": 15.351, "c": 4.8}, "sites": [["Ba", "2a", 0, 0, 0], ["Ba", "4g", 0.0872, 0.2517, 0], ["Ba", "4g", 0.1724, 0.5168, 0], ["In", "4h", 0.1733, 0.7108, 0.5], ["Sb", "4g", 0.1631, 0.8169, 0], ["Sb", "4h", 0.0141, 0.4075, 0.5], ["Sb", "4h", 0.1574, 0.0965, 0.5]], "relaxed_in": "r²SCAN+rVV10", "starting_structure": "a calculated one from the Materials Project"}, "values": {"electron_mass_mₑ": 0.33, "electron_masses_by_direction_mₑ": {"along c": 0.2, "along b": 0.27, "along a": 2.0}, "electron_density_of_states_mass_mₑ": 0.71, "effective_density_of_conduction_states_at_300_K_per_cm3": 1.5e+19, "conduction_bottom_at": "near k = (0, 0.41, 0)", "distance_to_the_next_conduction_band_eV": 0.0, "hole_mass_mₑ": 0.42, "hole_masses_by_direction_mₑ": {"along c": 0.18, "along b": 0.67, "along a": 3.9}, "hole_density_of_states_mass_mₑ": 0.99, "effective_density_of_valence_states_at_300_K_per_cm3": 2.5e+19, "valence_top_at": "near k = (0, 0.41, 0)", "distance_to_the_next_valence_band_eV": 0.0}, "ground_state": {"method": "r²SCAN+rVV10", "program": "dft", "energy_above_hull_meV_per_atom": 0, "magnetic_order": "none"}, "notes_on_the_results": {"notes": ["The gap of these bands, 0.20 eV, is well under HSE06's with spin–orbit coupling, 0.37, so a light band's mass is probably too light.", "The remaining notes are on the crystal's structure and ground state.", "The ground state's band edges weren't searched for again with spin–orbit coupling, so its gap with that may be too wide.", "In r²SCAN+rVV10, a gap as narrow as this crystal's is often half the real one, or less."], "on_the_method": {"known_error": "These bands' gap is far from HSE06's, which our tests don't cover, and a light band's mass can then be off by a factor of two or more."}}, "run_times": {"this_property": ["r²SCAN+rVV10 single point with band energies, 7 runs (26 atoms, 24 k-points): from 18 s (bands at 2 k-points) to 3.3 min (bands at 320 k-points) on 16 vCPUs (AMD EPYC), summing to 12 min.", "BoltzTraP2, band interpolation and Boltzmann transport (26 atoms, 9 bands, 495 irreducible k-points): 14 s on 4 vCPUs (AMD EPYC).", "Together these used 3.1 vCPU-hours."]}}